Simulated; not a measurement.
{"formula": "Tm3Sb", "space_group": "P4_2/n", "property": "electric field gradients and quadrupole couplings", "method": {"name": "r²SCAN+rVV10", "program": "our DFT code", "known_error": "In our tests on 74 crystals, none a known magnet or with a U, 83 quadrupole couplings lay typically 10% from the measured ones, but small ones can be far off, and in four salts with nearly degenerate d orbitals Fe's Mössbauer splittings were mostly 1.6 to 3 times too large."}, "notes": ["The gradients are for atoms at rest. Vzz is the tensor's principal value of largest size. A coupling is the size of eQVzz/h, for the isotope's tabulated quadrupole moment Q (Stone, IAEA, INDC(NDS)-0833, 2021). A site's number counts its element's sites in the structure's order.", "Spin–orbit coupling is left out, which can move the gradients at and beside Sb. In our tests it moved some heavy elements' by next to nothing, and Bi's in Bi₂Se₃ by over half.", "The gradients are those of the magnetic state, whose order, uneven filling of the orbitals or slight distortion can give a site a gradient or an asymmetry that the structure's symmetry forbids. Where it makes a site's atoms differ, the largest is given. An NQR line leaves out the hyperfine field of that order, which would split it.", "In our tests on five metals of lanthanides with 4f in the core, each relaxed in both codes, our DFT code's and VASP's gradients at atoms other than the lanthanide and Pt differed by up to a quarter, and small ones and their asymmetries by more.", "Any hyperfine field from the 4f moments of Tm is left out.", "The remaining notes are on the crystal's structure and ground state.", "Tm is calculated as trivalent, with its 4f electrons held in the core, so their moment and levels are left out. Its PAW file is pslibrary's, regenerated with an added f projector that was set by agreement with VASP.", "The ground state's values with spin–orbit coupling are our DFT code's without it, plus the changes that VASP finds in r²SCAN, since our DFT code can't add it with our PAW files that hold 4f electrons in the core."], "caution": "Some of these results are doubtful; see the notes after them.", "structure": {"origin_choice": 2, "cell": {"a": 12.103, "c": 6.058}, "sites": [["Tm", "8g", 0.0343, 0.5731, 0.2345], ["Tm", "8g", 0.1046, 0.2199, 0.0376], ["Tm", "8g", 0.1413, 0.6661, 0.7127], ["Sb", "8g", 0.0504, 0.2084, 0.5419]], "relaxed_in": "r²SCAN+rVV10", "starting_structure": "a measured one from the Crystallography Open Database"}, "values": {"sites": {"Tm1": {"Vzz_1e21_V_per_m2": null}, "Tm2": {"Vzz_1e21_V_per_m2": null}, "Tm3": {"Vzz_1e21_V_per_m2": null}, "Sb": {"Vzz_1e21_V_per_m2": -2.8, "asymmetry": 0.3, "Vzz_axis": "at 18° to its shortest bond (to Tm)", "isotope": "121Sb", "quadrupole_coupling_size_MHz": 36.8, "highest_NQR_line_MHz": 10.9}}}, "ground_state": {"method": "r²SCAN+rVV10", "program": "our DFT code", "energy_above_hull_meV_per_atom": 11, "magnetic_order_without_4f_moments": "ferromagnetic", "kind_of_order_is_decided_in_this_method": false}, "notes_on_the_results": {"notes": ["In 10²¹ V/m², Vzz comes out as −9.49 (asymmetry 0.43) at Tm1, −9.01 (asymmetry 0.41) at Tm2 and −8.41 (asymmetry 0.81) at Tm3. That isn't given as a value, since the 4f electrons are frozen as a round shell, which leaves out their own gradient.", "By Löwdin's projections, Sb's p orbital along the axis of Vzz holds 1.29 electrons, and the two across it 1.27 each on average. These counts move charge from anions to cations, so they compare only between sites with like neighbours, and to about 0.03 electron. In our tests an imbalance of under 0.2 electron followed the gradient poorly.", "Where the asymmetry is near 1, Vzz's sign and axis say little.", "The remaining notes are on the crystal's structure and ground state.", "The magnetic order is undecided, since a rougher run with opposed spins, which are slight within the atomic spheres, ended near or below parallel spins and wasn't followed up. DFT often gives a metal weak moments, outside its 4f shells, that the real one lacks, so this one's may not be real. In the real crystal, ordered 4f spins can induce such weak moments, and set their order."]}, "run_times": {"this_property": ["Our DFT code, r²SCAN+rVV10 single point with electric field gradients, 2 runs (32 atoms, spin-polarised): 2.0 min (72 k-points) and 3.3 min (108 k-points) on 16 vCPUs.", "Our DFT code, r²SCAN+rVV10 single point (32 atoms, 108 k-points, spin-polarised): 3.2 min on 16 vCPUs (AMD EPYC).", "Together these used 2.3 vCPU-hours."]}}